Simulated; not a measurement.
{"formula": "Rb2Cu2TiS4", "space_group": "P4_2/mcm", "property": "point defect", "of": {"defect": "Al on Ti's site"}, "method": {"name": "HSE06 supercell at one k-point, with the atoms held where r²SCAN left them after a search in PBEsol, and corrected for its size", "program": "VASP 6.6.1, with our DFT code for the band gap and the permittivities, and pydefect 0.10.1 for the correction"}, "notes": ["Charges from +1 to −1 were calculated, in a supercell of 72 atoms whose images lie 11.2 Å apart. There, at one mean-value k-point, away from Γ, VASP relaxed eight defect structures with PBEsol, and then, with r²SCAN, the best at each charge that the defect held. A relaxation stops, often at its first step in the second functional, once it is predicted to gain under 4 meV more in the first or 8 meV in the second, and that gain is counted. One that runs out of steps may have up to 50 meV left. The size correction (after Kumagai and Oba) uses a static permittivity of 7.1 to 8.1 by axis.", "Only the nearest neighbours are listed, so longer bonds may be left out.", "The remaining notes are on the crystal's structure and ground state.", "r²SCAN puts Cu's and Ag's filled d levels too high, so such a compound's gap is typically 0.6 to 1.1 eV too narrow, and can close."], "caution": "Some of these results are doubtful; see the notes after them.", "values": {"host_band_gap_eV": 2.64, "stable_charges": [0, -1], "further_charges_may_be_stable": true, "transition_levels": [{"charges": "0/-1", "above_valence_band_eV": null, "below_conduction_band_eV": null}]}, "structure": {"cell": {"a": 5.591, "c": 13.294}, "sites": [["Rb", "4i", 0.2611, 0.2611, 0], ["Cu", "4e", 0, 0.5, 0.25], ["Ti", "2b", 0, 0, 0.25], ["S", "8o", 0.2387, 0.2387, 0.3454]], "relaxed_in": "r²SCAN", "starting_structure": "a measured one from the Crystallography Open Database"}, "ground_state": {"method": "r²SCAN", "program": "our DFT code", "energy_above_hull_meV_per_atom": 0, "magnetic_order": "none"}, "notes_on_the_results": {"notes": ["VASP then ran HSE06 on four of the defect's structures and on the perfect cell, with the atoms held. Those are the states that were stable in r²SCAN or might become so, and the hybrid hasn't tested any other charge. The valence-band top is the perfect cell's highest level, moved by r²SCAN's step from its k-point to the true top, and the gap of 2.6 eV is HSE06's by our DFT code.", "As the Fermi level rises through the gap, the defect's charge goes from 0 to −1. (0/−1) isn't settled: at a charge of 0, the study in r²SCAN, with self-interaction taken out, traps its hole, and the hybrid binds it less than that study does, and by under 0.6 eV if at all, on a structure from that study. Whatever that state's energy, the charges +1 and −1 cross 0.19 eV above the valence-band top and 2.45 eV below the conduction-band bottom, so the acceptor level is at least that deep. It isn't known whether the defect can turn positive.", "Counting from the valence-band top, the study from r²SCAN's energies, in the same gap, has (0/−1) at 0.90 eV.", "At a charge of −1, it has 4 S at 2.25 Å, where Ti had 4 S at 2.27 Å.", "These further numbers aren't settled. A state at a charge of 0 isn't counted, since a carrier is bound less than in r²SCAN with its self-interaction taken out. If it is counted, then by HSE06's own states, at +1, 0 and −1, (0/−1) lies 0.50 eV above the valence-band top.", "HSE06 often makes so wide a gap too narrow, by a few tenths of an eV or, in the widest, by over 2 eV, so levels may lie further from one edge or both than is given, and one just inside the true gap may be missed."], "on_the_method": {"known_error": "Only two deep acceptors' levels were checked, which were 0.06 and 0.13 eV deeper than measured."}}, "run_times": {"this_property": ["Our DFT code, r²SCAN single point (18 atoms, 32 k-points): 9 s on 4 vCPUs (AMD EPYC).", "Our DFT code, HSE06 single point with band energies (18 atoms, 32 k-points, bands at 1 k-point): 68 s on 16 vCPUs (Intel Xeon).", "Our DFT code, r²SCAN single point with band energies (18 atoms, 64 k-points, bands at 4 k-points): 28 s on 4 vCPUs (Intel Xeon).", "Our DFT code, r²SCAN DFPT Γ-point phonons, permittivity and Born charges with their ground state (18 atoms, 32 k-points, further k-points of its own for the field's response): 53 s on 16 vCPUs (Intel Xeon).", "pydefect, finite-size charge corrections, 15 runs: 2 to 3 s each on 4 vCPUs (AMD EPYC), summing to 39 s.", "Its runs, timed or not, include those on the perfect crystal, and the semilocal search for the defect's structures."]}}